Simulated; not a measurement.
{"formula": "Cu2HgSnTe4", "space_group": "I-42m", "property": "point defect", "of": {"defect": "Al on Sn's site"}, "method": {"name": "r²SCAN+rVV10 supercell at one k-point, searched from several starting structures in PBEsol, corrected for its size, and set against HSE06's band edges", "program": "VASP 6.6.1, with our DFT code for the band edges and the permittivity, and pydefect 0.10.1 for the correction", "known_error": "Twenty-four acceptors' levels were 0.26 eV from measured ones on average, and mostly too deep; formation energies were 0.5 eV off for Schottky and Frenkel pairs, nearly all in halides, and a like calculation of neutral oxygen vacancies was 0.8 eV off; those tests had no host whose gap r²SCAN closes."}, "notes": ["Charges from +1 to −1 were calculated, in a supercell of 48 atoms whose images lie 11.6 Å apart. There, at one mean-value k-point, away from Γ, VASP relaxed six defect structures with PBEsol, and then, with r²SCAN+rVV10, the best at each charge that the defect held. A relaxation stops, often at its first step in the second functional, once it is predicted to gain under 4 meV more in the first or 8 meV in the second, and that gain is counted. One that runs out of steps may have up to 50 meV left. The size correction (after Kumagai and Oba) uses a static permittivity of 13.0 to 14.7 by axis, from our DFT code's perturbation theory with r²SCAN. That functional gives this crystal next to no gap, so the permittivity is a rough one, from a coarse k-mesh that avoids the points of high symmetry, and with the response to a field in HSE06.", "The remaining notes are on the crystal's structure and ground state.", "r²SCAN+rVV10 puts Cu's and Ag's filled d levels too high, so such a compound's gap is typically 0.6 to 1.1 eV too narrow, and can close."], "caution": "Some of these results are doubtful; see the notes after them.", "values": {"host_band_gap_eV": 0.39, "stable_charges": [0, -1], "transition_levels": [{"charges": "0/-1", "above_valence_band_eV": 0.03, "below_conduction_band_eV": 0.36, "kind": "shallow acceptor"}], "formation_energy_with_fermi_level_at_valence_band_top_eV": {"0": 0.31, "-1": 0.33}, "formation_energy_with_fermi_level_in_mid_gap_eV": 0.14, "growth_for_these_energies": {"favours_the_defect": "most", "chemical_potentials_from_elements_at_0_K_eV": {"Al": -1.37, "Sn": -0.57}, "in_equilibrium_with": ["solid HgTe from the Materials Project", "solid Cu₅Sn₂Te₇ from the Materials Project", "solid CuAlTe₂ from the Materials Project"]}}, "structure": {"cell": {"a": 6.22, "c": 12.295}, "sites": [["Cu", "4d", 0, 0.5, 0.25], ["Hg", "2a", 0, 0, 0], ["Sn", "2b", 0, 0, 0.5], ["Te", "8i", 0.2476, 0.2476, 0.3574]], "relaxed_in": "r²SCAN+rVV10", "starting_structure": "a calculated one from the Materials Project"}, "ground_state": {"method": "r²SCAN+rVV10", "program": "our DFT code", "energy_above_hull_meV_per_atom": 2, "magnetic_order": "none"}, "notes_on_the_results": {"notes": ["Aligned by the mean electrostatic potential, HSE06's valence-band top lies 0.36 eV below r²SCAN+rVV10's, and its conduction-band bottom 0.12 eV above r²SCAN+rVV10's, whose bands overlap by 0.10 eV with the supercell's settings. Since its bands meet or nearly do, r²SCAN+rVV10's edges needn't be the same states as HSE06's, so whatever rests on them is rough. Spin–orbit coupling is left out, and may narrow that gap by up to a few tenths of an eV. Unless it is said below, a deep level stays put while those edges move, so its depth changes by that edge's shift.", "The level (0/−1) is shallow: no deeper state of its hole was found by a search that began in PBEsol, and a hydrogen-like model with a calculated band mass of 0.36 free-electron masses binds it by roughly 0.025 eV.", "At a charge of −1, it has 4 Te at 2.63 Å, where Sn had 4 Te at 2.80 Å.", "These energies put the crystal 2 meV per atom above its competing phases of other formulas, which is within the functional's error, so it is taken as level with them, which narrows the chemical potentials' range or fixes them.", "With the Fermi level less than 0.05 eV below the conduction-band bottom its energy is below zero, so it would form until it had pushed the Fermi level back.", "With so narrow a gap in r²SCAN the bands are far from parabolic, so the band mass is rough, and so is a shallow level's depth. Only the nearest neighbours are listed, so longer bonds may be left out."]}, "run_times": {"this_property": ["Our DFT code, r²SCAN single point, 2 runs (8 atoms): 10 s (36 k-points) and 32 s (392 k-points) on 4 vCPUs (Intel Xeon).", "Our DFT code, r²SCAN single point with band energies, 2 runs (8 atoms, 200 k-points): 13 s (bands at 100 k-points) and 20 s (bands at 301 k-points) on 16 vCPUs (AMD EPYC).", "Our DFT code, r²SCAN single point with band energies, 2 runs (8 atoms): 13 s (75 k-points, bands at 4 k-points) and 23 s (200 k-points, bands at 7 k-points) on 4 vCPUs (Intel Xeon).", "Our DFT code, HSE06 single point with band energies, 2 runs (8 atoms, 75 k-points): 35 s (bands at 1 k-point) and 80 s (bands at 3 k-points) on 16 vCPUs (AMD EPYC).", "Our DFT code, HSE06 single point (8 atoms, 75 k-points): 46 s on 16 vCPUs (AMD EPYC).", "Our DFT code, r²SCAN DFPT permittivity and Born charges with their ground state, stopped by an error (8 atoms, 32 k-points): 15 s on 16 vCPUs (AMD EPYC).", "Our DFT code, HSE06 DFPT permittivity and Born charges with their ground state (8 atoms, 32 k-points): 32 min on 16 vCPUs (AMD EPYC).", "Our DFT code, r²SCAN DFPT Γ-point phonons with their ground state (8 atoms, 32 k-points): 43 min on 4 vCPUs (Intel Xeon).", "pydefect, finite-size charge corrections, 5 runs: 2 to 3 s each on 4 vCPUs (AMD EPYC), summing to 14 s.", "Its runs, timed or not, include those on the perfect crystal, and any on an element, but not those behind its hull of competing phases."]}}